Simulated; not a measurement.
{"formula": "Ca3La3(BO3)5", "space_group": "P6_3mc", "property": "electronic permittivity and Born charges", "method": {"name": "HSE06 perturbation theory, with the ions held, on the structure from r²SCAN", "program": "dft", "known_error": "In our tests of HSE06 on 19 crystals without moments, the electronic permittivity was typically 2% from the measured one, and at worst 35% too low."}, "notes": ["The indices and the reflectance, at normal incidence, hold well below the gap and above the vibrations, and the polarisability is by Clausius and Mossotti's relation. A single permittivity is a mean over directions, and the single index and the reflectance follow from the mean electronic permittivity. The principal indices are listed lowest first, and the birefringence is their spread.", "Tensors have x along a and y in the plane of a and b, and a Born tensor is that of the atom at its site's listed position, with a row for each direction of the field. An element's sites are numbered in the structure's order.", "The structure's stability wasn't tested in HSE06.", "The remaining notes are on the crystal's structure and ground state.", "The gap in r²SCAN is typically 20 to 30% too narrow, by our tests."], "structure": {"cell": {"a": 10.52, "c": 6.393}, "sites": [["Ca", "6c", 0.473, 0.527, 0], ["La", "6c", 0.1563, 0.8437, 0.3202], ["B", "2a", 0, 0, 0.4852], ["B", "2b", "1/3", "2/3", 0.3355], ["B", "6c", 0.1989, 0.8011, 0.7863], ["O", "6c", 0.0754, 0.9246, 0.9786], ["O", "6c", 0.2265, 0.7735, 0.9839], ["O", "6c", 0.4096, 0.5904, 0.3351], ["O", "12d", 0.0724, 0.3738, 0.685]], "relaxed_in": "r²SCAN", "starting_structure": "a measured one from the Crystallography Open Database"}, "values": {"electronic_permittivity": 3.26, "refractive_index": 1.81, "principal_refractive_indices": [1.793, 1.812, 1.812], "birefringence": 0.019, "reflectance_below_the_gap": 0.082, "electronic_polarisability_Å3_per_formula_unit": 31.4, "electronic_permittivity_tensor": [[3.28, 0, 0], [0, 3.28, 0], [0, 0, 3.21]], "born_charges_e": [{"site": "Ca", "mean": 2.48, "tensor": [[2.49, 0.22, -0.16], [0.22, 2.74, 0.09], [-0.08, 0.05, 2.21]]}, {"site": "La", "mean": 4.01, "tensor": [[4.01, -0.16, -0.13], [-0.16, 3.82, 0.07], [-0.22, 0.13, 4.2]]}, {"site": "B1", "mean": 1.84, "tensor": [[2.51, 0, 0], [0, 2.51, 0], [0, 0, 0.49]]}, {"site": "B2", "mean": 2.15, "tensor": [[2.91, 0, 0], [0, 2.91, 0], [0, 0, 0.63]]}, {"site": "B3", "mean": 2.15, "tensor": [[1.5, 0.72, 0.54], [0.72, 2.34, -0.31], [0.61, -0.35, 2.62]]}, {"site": "O1", "mean": -1.93, "tensor": [[-2.27, 0.2, -0.12], [0.2, -2.04, 0.07], [-0.14, 0.08, -1.49]]}, {"site": "O2", "mean": -1.95, "tensor": [[-1.53, -0.14, -0.27], [-0.14, -1.69, 0.16], [-0.15, 0.09, -2.63]]}, {"site": "O3", "mean": -2.04, "tensor": [[-2.59, 0.24, 0.03], [0.24, -2.31, -0.02], [-0.05, 0.03, -1.23]]}, {"site": "O4", "mean": -2.03, "tensor": [[-2.47, -0.19, -0.15], [-0.13, -1.58, -0.02], [-0.26, -0.11, -2.03]]}]}, "ground_state": {"method": "r²SCAN", "program": "dft", "energy_above_hull_meV_per_atom": 0, "magnetic_order": "none"}, "run_times": {"this_property": ["HSE06 single point (52 atoms, 12 k-points): 2.0 min on 16 vCPUs (Intel Xeon).", "HSE06 DFPT permittivity and Born charges with their ground state (52 atoms, 12 k-points): 8.7 min on 32 vCPUs (AMD EPYC).", "Together these used 5.2 vCPU-hours."]}}